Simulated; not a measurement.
{"formula": "YSc5Cu6", "space_group": "Immm", "property": "electric field gradients and quadrupole couplings", "method": {"name": "r²SCAN", "program": "dft", "known_error": "In our tests on 74 crystals, 83 quadrupole couplings of various elements lay typically 10% from the measured ones, and within 25% four times in five, though small ones can be far off."}, "notes": ["The gradients are for atoms at rest. Vzz is the tensor's principal value of largest size. A coupling is the size of eQVzz/h, for the isotope's tabulated quadrupole moment Q (Stone, IAEA, INDC(NDS)-0833, 2021). A site's number counts its element's sites in the structure's order."], "caution": "Some of these results are doubtful; see the notes after them.", "structure": {"cell": {"a": 4.625, "b": 6.569, "c": 13.882}, "sites": [["Y", "2a", 0, 0, 0], ["Sc", "2d", 0.5, 0, 0.5], ["Sc", "4i", 0, 0, 0.3314], ["Sc", "4j", 0.5, 0, 0.1657], ["Cu", "4h", 0, 0.2236, 0.5], ["Cu", "8l", 0, 0.2628, 0.1721]], "relaxed_in": "r²SCAN", "starting_structure": "a calculated one from the Alexandria database"}, "values": {"sites": {"Y": {"Vzz_1e21_V_per_m2": -1.41, "asymmetry": 0.17}, "Sc1": {"Vzz_1e21_V_per_m2": 1.29, "asymmetry": 0.69, "isotope": "45Sc", "quadrupole_coupling_size_MHz": 6.87, "highest_NQR_line_MHz": 1.4}, "Sc2": {"Vzz_1e21_V_per_m2": 0.32, "asymmetry": 0.52, "isotope": "45Sc", "quadrupole_coupling_size_MHz": 1.71, "highest_NQR_line_MHz": 0.355}, "Sc3": {"Vzz_1e21_V_per_m2": -0.69, "asymmetry": 0.63, "isotope": "45Sc", "quadrupole_coupling_size_MHz": 3.69, "highest_NQR_line_MHz": 0.757}, "Cu1": {"Vzz_1e21_V_per_m2": 1.31, "asymmetry": 0.75, "Vzz_axis": "along a", "isotope": "63Cu", "quadrupole_coupling_size_MHz": 6.96, "highest_NQR_line_MHz": 3.8}, "Cu2": {"Vzz_1e21_V_per_m2": 0.67, "asymmetry": 0.18, "Vzz_axis": "along its bonds to Sc and Y", "isotope": "63Cu", "quadrupole_coupling_size_MHz": 3.58, "highest_NQR_line_MHz": 1.8}}}, "ground_state": {"method": "r²SCAN", "program": "dft", "energy_above_hull_meV_per_atom": 15, "magnetic_order": "none"}, "notes_on_the_results": {"notes": ["At Cu1, a coarser mesh of k-points changes the gradient by 9%.", "At Cu2, a coarser mesh of k-points changes the gradient by 18%.", "By Löwdin's projections, Cu1's d orbitals hold 9.69 electrons, and dxy + dx²−y² − (dxz + dyz)/2 − dz² is 0.00, with z along the axis of Vzz; Cu2's d orbitals hold 9.69 electrons, and dxy + dx²−y² − (dxz + dyz)/2 − dz² is 0.00, with z along the axis of Vzz. These counts move charge from anions to cations, so they compare only between sites with like neighbours, and to about 0.03 electron. A positive imbalance makes Vzz more positive, but uneven p orbitals, which aren't counted, often outweigh it.", "At Y, Sc1, Sc2 and Sc3, a coarser mesh of k-points may change the gradient by up to a quarter, or by 0.04 × 10²¹ V/m² where it is small."]}, "run_times": {"this_property": ["r²SCAN single point with electric field gradients, 2 runs (12 atoms): 17 s (432 k-points) and 20 s (960 k-points) on 16 vCPUs (AMD EPYC).", "r²SCAN single point (12 atoms, 432 k-points): 17 s on 16 vCPUs (AMD EPYC).", "Together these used 14 vCPU-minutes."]}}